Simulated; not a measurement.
{"material": "amorphous Be₀.₈In₀.₂O₁.₁ on GaN", "family": "amorphous insulators on GaN and silicon carbide", "design": {"channel": "GaN", "host": "Be", "guest": "In", "share": 0.2, "nitrogen": 0}, "what": "one periodic stack of amorphous Be₀.₈In₀.₂O₁.₁ and GaN(0001), with two interfaces", "formula": "Be56Ga120In14H18N120O86", "method": "Quenched from the melt with the learned potential PET-MAD, and partly relaxed in r²SCAN with the channel's inner planes held. The barriers use this stack's line-up, HSE06 edges for the channel, and dielectric-dependent PBE0 edges for the vibrating glass. The channel is two mirrored halves, whose backs are capped with hydrogen and face each other across a gap.", "check_against_measurements": {"summary": "Barriers for holes were compared with 18 photoemission values from three groups, mostly of simple oxides on GaN. A change of insulator within one group's values was 0.63 eV off, against 1.03 eV for predicting no change, but among the metal oxides alone it was hardly better than predicting no change. Barriers for electrons failed the same check (1.6 eV off, no better than no change), and oxynitrides, the interface's own dipole and the other properties are unchecked.", "properties": {"barrier for holes": {"bar": "missed, with an error in a change of 0.63 eV, where 0.5 was allowed and predicting no change gives 1.03", "least_change_taken_as_resolved": "0.65 eV"}}, "failed": {"barrier for electrons": "an error in a change of 1.63 eV, against a bar of 0.50 and 1.60 for predicting no change"}}, "known_limit": "Against 12 measured cases on GaN and SiC, ten of this method's conduction edges were within about 0.8 eV, as often high as low. MgO's was about 3 eV too low, and that of an oxide of Al and Ti 1.5 eV too high. So a change in the barrier for electrons between insulators was no better than predicting none.", "caveats": ["By our own rule, a cell is partly crystallised if its cations' strongest Bragg peak is over half a perfect crystal's. Glassy ones have 0.15 to 0.4 of it, and some lie between.", "The hybrid's gaps of these glasses can miss those of real films by about 2 eV either way. Silica's is 9.9 eV against a measured 8.9 (Afanas'ev and Stesmans, 2000), and MgO's barriers on GaN are 2.3 eV for holes and 0.1 for electrons, against a measured 1.2 and 2.8 (Supardan and colleagues, 2019)."], "quench_ps": 13.8, "partly_crystallised": false, "strongest_bragg_peak_of_the_cations": 0.175, "barriers_ev": {"electrons": 0.414, "holes": 1.914}, "r2scan_gap_at_one_k_point_ev": 1.921, "largest_force_left_ev_angstrom": 0.136, "structure_from_learned_potential": {"lattice_angstrom": [[9.567, 5.524, 0.0], [-9.567, 5.524, 0.0], [0.0, 0.0, 45.467]], "sites_fractional": [["Ga", 0.9981, 0.503, 0.6187], ["Ga", 0.1603, 0.8277, 0.6156], ["Ga", 0.9951, 0.9961, 0.6151], ["Ga", 0.1646, 0.338, 0.6161], ["Ga", 0.3364, 0.6648, 0.6208], ["Ga", 0.3254, 0.164, 0.6178], ["Ga", 0.5004, 0.5009, 0.6181], ["Ga", 0.6663, 0.8331, 0.6164], ["Ga", 0.4977, 0.9997, 0.6168], ["Ga", 0.6662, 0.3328, 0.6175], ["Ga", 0.8315, 0.6653, 0.6162], ["Ga", 0.8341, 0.1747, 0.6188], ["N", 0.17, 0.6629, 0.604], ["N", 0.3293, 0.9988, 0.6033], ["N", 0.1623, 0.1678, 0.6032], ["N", 0.3348, 0.5005, 0.6035], ["N", 0.4973, 0.8324, 0.6041], ["N", 0.4972, 0.331, 0.6047], ["N", 0.6643, 0.6638, 0.6021], ["N", 0.8295, 0.0055, 0.6032], ["N", 0.6656, 0.1667, 0.6036], ["N", 0.8294, 0.4975, 0.6027], ["N", 0.9976, 0.831, 0.6009], ["N", 0.9981, 0.3376, 0.6028], ["Ga", 0.1675, 0.6652, 0.5608], ["Ga", 0.3327, 0.9998, 0.5603], ["Ga", 0.1662, 0.1669, 0.5601], ["Ga", 0.334, 0.5009, 0.5605], ["Ga", 0.499, 0.8325, 0.5607], ["Ga", 0.5, 0.3334, 0.5608], ["Ga", 0.6665, 0.6659, 0.5599], ["Ga", 0.8324, 0.0012, 0.5603], ["Ga", 0.6672, 0.1668, 0.5604], ["Ga", 0.8331, 0.4997, 0.5601], ["Ga", 0.9996, 0.8327, 0.5591], ["Ga", 0.9992, 0.334, 0.5602], ["N", 0.0, 0.5, 0.5459], ["N", 0.1667, 0.8333, 0.5459], ["N", 0.0, 0.0, 0.5459], ["N", 0.1667, 0.3333, 0.5459], ["N", 0.3333, 0.6667, 0.5459], ["N", 0.3333, 0.1667, 0.5459], ["N", 0.5, 0.5, 0.5459], ["N", 0.6667, 0.8333, 0.5459], ["N", 0.5, 0.0, 0.5459], ["N", 0.6667, 0.3333, 0.5459], ["N", 0.8333, 0.6667, 0.5459], ["N", 0.8333, 0.1667, 0.5459], ["Ga", 0.0, 0.5, 0.5029], ["Ga", 0.1667, 0.8333, 0.5029], ["Ga", 0.0, 0.0, 0.5029], ["Ga", 0.1667, 0.3333, 0.5029], ["Ga", 0.3333, 0.6667, 0.5029], ["Ga", 0.3333, 0.1667, 0.5029], ["Ga", 0.5, 0.5, 0.5029], ["Ga", 0.6667, 0.8333, 0.5029], ["Ga", 0.5, 0.0, 0.5029], ["Ga", 0.6667, 0.3333, 0.5029], ["Ga", 0.8333, 0.6667, 0.5029], ["Ga", 0.8333, 0.1667, 0.5029], ["N", 0.1667, 0.6667, 0.4888], ["N", 0.3333, 1.0, 0.4888], ["N", 0.1667, 0.1667, 0.4888], ["N", 0.3333, 0.5, 0.4888], ["N", 0.5, 0.8333, 0.4888], ["N", 0.5, 0.3333, 0.4888], ["N", 0.6667, 0.6667, 0.4888], ["N", 0.8333, 1.0, 0.4888], ["N", 0.6667, 0.1667, 0.4888], ["N", 0.8333, 0.5, 0.4888], ["N", 0.0, 0.8333, 0.4888], ["N", 1.0, 0.3333, 0.4888], ["Ga", 0.1667, 0.6667, 0.4457], ["Ga", 0.3333, 1.0, 0.4457], ["Ga", 0.1667, 0.1667, 0.4457], ["Ga", 0.3333, 0.5, 0.4457], ["Ga", 0.5, 0.8333, 0.4457], ["Ga", 0.5, 0.3333, 0.4457], ["Ga", 0.6667, 0.6667, 0.4457], ["Ga", 0.8333, 1.0, 0.4457], ["Ga", 0.6667, 0.1667, 0.4457], ["Ga", 0.8333, 0.5, 0.4457], ["Ga", 0.0, 0.8333, 0.4457], ["Ga", 1.0, 0.3333, 0.4457], ["N", 0.0, 0.5, 0.4317], ["N", 0.1667, 0.8333, 0.4317], ["N", 0.0, 0.0, 0.4317], ["N", 0.1667, 0.3333, 0.4317], ["N", 0.3333, 0.6667, 0.4317], ["N", 0.3333, 0.1667, 0.4317], ["N", 0.5, 0.5, 0.4317], ["N", 0.6667, 0.8333, 0.4317], ["N", 0.5, 0.0, 0.4317], ["N", 0.6667, 0.3333, 0.4317], ["N", 0.8333, 0.6667, 0.4317], ["N", 0.8333, 0.1667, 0.4317], ["Ga", 0.0, 0.5, 0.3886], ["Ga", 0.1667, 0.8333, 0.3886], ["Ga", 0.0, 0.0, 0.3886], ["Ga", 0.1667, 0.3333, 0.3886], ["Ga", 0.3333, 0.6667, 0.3886], ["Ga", 0.3333, 0.1667, 0.3886], ["Ga", 0.5, 0.5, 0.3886], ["Ga", 0.6667, 0.8333, 0.3886], ["Ga", 0.5, 0.0, 0.3886], ["Ga", 0.6667, 0.3333, 0.3886], ["Ga", 0.8333, 0.6667, 0.3886], ["Ga", 0.8333, 0.1667, 0.3886], ["N", 0.1667, 0.6667, 0.3745], ["N", 0.3333, 1.0, 0.3745], ["N", 0.1667, 0.1667, 0.3745], ["N", 0.3333, 0.5, 0.3745], ["N", 0.5, 0.8333, 0.3745], ["N", 0.5, 0.3333, 0.3745], ["N", 0.6667, 0.6667, 0.3745], ["N", 0.8333, 1.0, 0.3745], ["N", 0.6667, 0.1667, 0.3745], ["N", 0.8333, 0.5, 0.3745], ["N", 0.0, 0.8333, 0.3745], ["N", 1.0, 0.3333, 0.3745], ["H", 0.3333, 1.0, 0.3521], ["H", 0.1667, 0.1667, 0.3521], ["H", 0.3333, 0.5, 0.3521], ["H", 0.5, 0.8333, 0.3521], ["H", 0.6667, 0.6667, 0.3521], ["H", 0.6667, 0.1667, 0.3521], ["H", 0.8333, 0.5, 0.3521], ["H", 0.0, 0.8333, 0.3521], ["H", 1.0, 0.3333, 0.3521], ["Ga", 0.0006, 0.4963, 0.0004], ["Ga", 0.1707, 0.8348, 0.0028], ["Ga", 0.002, 0.9992, 0.0003], ["Ga", 0.1665, 0.3288, 0.0016], ["Ga", 0.3331, 0.6706, 0.0021], ["Ga", 0.3311, 0.1662, 0.0027], ["Ga", 0.5031, 0.5034, 0.0004], ["Ga", 0.6722, 0.8393, 0.9974], ["Ga", 0.5037, 0.002, 0.9987], ["Ga", 0.6672, 0.3344, 0.0001], ["Ga", 0.837, 0.6644, 0.9992], ["Ga", 0.8392, 0.1682, 0.9976], ["N", 0.1641, 0.6645, 0.0153], ["N", 0.3401, 0.0027, 0.0152], ["N", 0.1645, 0.1641, 0.0161], ["N", 0.334, 0.5013, 0.0138], ["N", 0.5046, 0.836, 0.0132], ["N", 0.4996, 0.3351, 0.0142], ["N", 0.6719, 0.6717, 0.0126], ["N", 0.8362, 0.0017, 0.0138], ["N", 0.6713, 0.1678, 0.0127], ["N", 0.8343, 0.4984, 0.0146], ["N", 0.0008, 0.8325, 0.0138], ["N", 0.0018, 0.3322, 0.0142], ["Ga", 0.1658, 0.6657, 0.0577], ["Ga", 0.3352, 0.0006, 0.0576], ["Ga", 0.1659, 0.166, 0.0581], ["Ga", 0.3335, 0.4999, 0.0571], ["Ga", 0.5018, 0.8346, 0.0566], ["Ga", 0.5004, 0.3338, 0.0572], ["Ga", 0.668, 0.6683, 0.0563], ["Ga", 0.8336, 0.0005, 0.0565], ["Ga", 0.6678, 0.1668, 0.0562], ["Ga", 0.8335, 0.4999, 0.0571], ["Ga", 0.9995, 0.8333, 0.057], ["Ga", 0.9995, 0.3327, 0.057], ["N", 0.0, 0.5, 0.0712], ["N", 0.1667, 0.8333, 0.0712], ["N", 0.0, 0.0, 0.0712], ["N", 0.1667, 0.3333, 0.0712], ["N", 0.3333, 0.6667, 0.0712], ["N", 0.3333, 0.1667, 0.0712], ["N", 0.5, 0.5, 0.0712], ["N", 0.6667, 0.8333, 0.0712], ["N", 0.5, 0.0, 0.0712], ["N", 0.6667, 0.3333, 0.0712], ["N", 0.8333, 0.6667, 0.0712], ["N", 0.8333, 0.1667, 0.0712], ["Ga", 0.0, 0.5, 0.1142], ["Ga", 0.1667, 0.8333, 0.1142], ["Ga", 0.0, 0.0, 0.1142], ["Ga", 0.1667, 0.3333, 0.1142], ["Ga", 0.3333, 0.6667, 0.1142], ["Ga", 0.3333, 0.1667, 0.1142], ["Ga", 0.5, 0.5, 0.1142], ["Ga", 0.6667, 0.8333, 0.1142], ["Ga", 0.5, 0.0, 0.1142], ["Ga", 0.6667, 0.3333, 0.1142], ["Ga", 0.8333, 0.6667, 0.1142], ["Ga", 0.8333, 0.1667, 0.1142], ["N", 0.1667, 0.6667, 0.1283], ["N", 0.3333, 1.0, 0.1283], ["N", 0.1667, 0.1667, 0.1283], ["N", 0.3333, 0.5, 0.1283], ["N", 0.5, 0.8333, 0.1283], ["N", 0.5, 0.3333, 0.1283], ["N", 0.6667, 0.6667, 0.1283], ["N", 0.8333, 1.0, 0.1283], ["N", 0.6667, 0.1667, 0.1283], ["N", 0.8333, 0.5, 0.1283], ["N", 0.0, 0.8333, 0.1283], ["N", 1.0, 0.3333, 0.1283], ["Ga", 0.1667, 0.6667, 0.1714], ["Ga", 0.3333, 1.0, 0.1714], ["Ga", 0.1667, 0.1667, 0.1714], ["Ga", 0.3333, 0.5, 0.1714], ["Ga", 0.5, 0.8333, 0.1714], ["Ga", 0.5, 0.3333, 0.1714], ["Ga", 0.6667, 0.6667, 0.1714], ["Ga", 0.8333, 1.0, 0.1714], ["Ga", 0.6667, 0.1667, 0.1714], ["Ga", 0.8333, 0.5, 0.1714], ["Ga", 0.0, 0.8333, 0.1714], ["Ga", 1.0, 0.3333, 0.1714], ["N", 0.0, 0.5, 0.1854], ["N", 0.1667, 0.8333, 0.1854], ["N", 0.0, 0.0, 0.1854], ["N", 0.1667, 0.3333, 0.1854], ["N", 0.3333, 0.6667, 0.1854], ["N", 0.3333, 0.1667, 0.1854], ["N", 0.5, 0.5, 0.1854], ["N", 0.6667, 0.8333, 0.1854], ["N", 0.5, 0.0, 0.1854], ["N", 0.6667, 0.3333, 0.1854], ["N", 0.8333, 0.6667, 0.1854], ["N", 0.8333, 0.1667, 0.1854], ["Ga", 0.0, 0.5, 0.2285], ["Ga", 0.1667, 0.8333, 0.2285], ["Ga", 0.0, 0.0, 0.2285], ["Ga", 0.1667, 0.3333, 0.2285], ["Ga", 0.3333, 0.6667, 0.2285], ["Ga", 0.3333, 0.1667, 0.2285], ["Ga", 0.5, 0.5, 0.2285], ["Ga", 0.6667, 0.8333, 0.2285], ["Ga", 0.5, 0.0, 0.2285], ["Ga", 0.6667, 0.3333, 0.2285], ["Ga", 0.8333, 0.6667, 0.2285], ["Ga", 0.8333, 0.1667, 0.2285], ["N", 0.1667, 0.6667, 0.2426], ["N", 0.3333, 1.0, 0.2426], ["N", 0.1667, 0.1667, 0.2426], ["N", 0.3333, 0.5, 0.2426], ["N", 0.5, 0.8333, 0.2426], ["N", 0.5, 0.3333, 0.2426], ["N", 0.6667, 0.6667, 0.2426], ["N", 0.8333, 1.0, 0.2426], ["N", 0.6667, 0.1667, 0.2426], ["N", 0.8333, 0.5, 0.2426], ["N", 0.0, 0.8333, 0.2426], ["N", 1.0, 0.3333, 0.2426], ["H", 0.3333, 1.0, 0.265], ["H", 0.1667, 0.1667, 0.265], ["H", 0.3333, 0.5, 0.265], ["H", 0.5, 0.8333, 0.265], ["H", 0.6667, 0.6667, 0.265], ["H", 0.6667, 0.1667, 0.265], ["H", 0.8333, 0.5, 0.265], ["H", 0.0, 0.8333, 0.265], ["H", 1.0, 0.3333, 0.265], ["O", 0.3542, 0.2672, 0.758], ["O", 0.4072, 0.8567, 0.8316], ["Be", 0.716, 0.7902, 0.7206], ["O", 0.5996, 0.3814, 0.8473], ["O", 0.4191, 0.459, 0.8692], ["Be", 0.0093, 0.9666, 0.921], ["Be", 0.6931, 0.9016, 0.7713], ["Be", 0.2124, 0.88, 0.9004], ["In", 0.6024, 0.9372, 0.9263], ["O", 0.6757, 0.1497, 0.8054], ["Be", 0.0351, 0.2677, 0.8541], ["Be", 0.2911, 0.6844, 0.8933], ["Be", 0.0389, 0.6762, 0.8176], ["Be", 0.6367, 0.5524, 0.7486], ["Be", 0.5239, 0.1153, 0.8019], ["O", 0.8772, 0.1791, 0.7325], ["O", 0.3158, 0.0334, 0.9176], ["Be", 0.6724, 0.182, 0.8776], ["O", 0.2501, 0.9126, 0.8669], ["O", 0.8478, 0.8478, 0.6993], ["Be", 0.078, 0.8627, 0.7923], ["O", 0.986, 0.7047, 0.7048], ["Be", 0.5225, 0.7731, 0.7274], ["O", 0.2381, 0.7608, 0.9138], ["In", 0.3002, 0.967, 0.6783], ["O", 0.6383, 0.886, 0.8466], ["Be", 0.5778, 0.1588, 0.6731], ["Be", 0.7055, 0.2916, 0.7869], ["O", 0.6547, 0.3424, 0.96], ["O", 0.2018, 0.848, 0.9631], ["Be", 0.4871, 0.3511, 0.874], ["O", 0.559, 0.5304, 0.7784], ["O", 0.2197, 0.6584, 0.8621], ["O", 0.8855, 0.6047, 0.8464], ["Be", 0.1622, 0.5417, 0.8398], ["O", 0.0304, 0.4031, 0.7706], ["Be", 0.7632, 0.4281, 0.735], ["Be", 0.8285, 0.6683, 0.8231], ["Be", 0.3632, 0.4561, 0.8345], ["In", 0.2145, 0.1276, 0.8327], ["O", 0.3177, 0.6751, 0.9615], ["Be", 0.5369, 0.6818, 0.6708], ["O", 0.1344, 0.598, 0.7283], ["Be", 0.4613, 0.8723, 0.7682], ["In", 0.2959, 0.4765, 0.6879], ["O", 0.4961, 0.5034, 0.6601], ["Be", 0.2097, 0.1561, 0.6861], ["Be", 0.5024, 0.7944, 0.8197], ["Be", 0.5179, 0.9167, 0.861], ["O", 0.0821, 0.1464, 0.7487], ["Be", 0.8668, 0.7306, 0.7127], ["O", 0.3723, 0.3338, 0.8162], ["Be", 0.1346, 0.4762, 0.7447], ["O", 0.7106, 0.6577, 0.8979], ["Be", 0.9029, 0.697, 0.762], ["O", 0.8234, 0.3998, 0.8077], ["O", 0.953, 0.9553, 0.6532], ["O", 0.1486, 0.1391, 0.9136], ["O", 0.5219, 0.3387, 0.9075], ["O", 0.2571, 0.8776, 0.72], ["O", 0.0047, 0.2702, 0.8895], ["O", 0.6988, 0.1613, 0.9113], ["Be", 0.8188, 0.8108, 0.6637], ["O", 0.3087, 0.1544, 0.6586], ["O", 0.3453, 0.1833, 0.8704], ["O", 0.8893, 0.002, 0.9119], ["O", 0.4006, 0.7764, 0.7414], ["O", 0.7109, 0.2754, 0.7517], ["O", 0.1768, 0.8282, 0.8127], ["O", 0.5034, 0.0069, 0.9572], ["Be", 0.4464, 0.3666, 0.7829], ["Be", 0.2581, 0.8003, 0.8479], ["O", 0.8657, 0.1638, 0.9572], ["Be", 0.0697, 0.0163, 0.7646], ["In", 0.9448, 0.1944, 0.777], ["O", 0.0341, 0.1056, 0.8568], ["O", 0.9261, 0.2189, 0.8259], ["Be", 0.3391, 0.9307, 0.8093], ["O", 0.8434, 0.6361, 0.9591], ["Be", 0.1137, 0.8723, 0.7214], ["O", 0.8459, 0.6817, 0.6565], ["O", 0.0933, 0.0116, 0.7987], ["O", 0.1925, 0.4128, 0.8468], ["O", 0.0504, 0.8587, 0.908], ["In", 0.8419, 0.9926, 0.8317], ["O", 0.4876, 0.8013, 0.8911], ["Be", 0.2606, 0.7465, 0.7285], ["O", 0.7779, 0.2994, 0.8585], ["In", 0.5306, 0.1811, 0.9312], ["O", 0.1813, 0.3118, 0.961], ["O", 0.7719, 0.6957, 0.7415], ["O", 0.1406, 0.8015, 0.6555], ["O", 0.313, 0.2935, 0.703], ["O", 0.6714, 0.8789, 0.7386], ["Be", 0.1627, 0.1645, 0.9496], ["O", 0.0325, 0.1483, 0.6909], ["O", 0.552, 0.2806, 0.7907], ["O", 0.3991, 0.0921, 0.8251], ["O", 0.5046, 0.5256, 0.9596], ["Be", 0.9843, 0.5755, 0.7229], ["O", 0.38, 0.6584, 0.6611], ["O", 0.1333, 0.9995, 0.7], ["O", 0.2853, 0.1335, 0.9633], ["O", 0.8636, 0.2335, 0.6597], ["Be", 0.2484, 0.7542, 0.9465], ["O", 0.4291, 0.9924, 0.778], ["Be", 0.277, 0.4519, 0.8772], ["O", 0.865, 0.4986, 0.9145], ["O", 0.5279, 0.0582, 0.8708], ["O", 0.2225, 0.4178, 0.7317], ["Be", 0.582, 0.6269, 0.8054], ["In", 0.4799, 0.1833, 0.7462], ["O", 0.0094, 0.0186, 0.9591], ["Be", 0.2742, 0.1321, 0.9008], ["Be", 0.9099, 0.5517, 0.9464], ["Be", 0.9902, 0.9846, 0.686], ["Be", 0.4983, 0.2916, 0.8228], ["In", 0.9067, 0.6748, 0.8893], ["Be", 0.9931, 0.155, 0.7226], ["Be", 0.0021, 0.2389, 0.6691], ["In", 0.5202, 0.3612, 0.686], ["Be", 0.9723, 0.4651, 0.7933], ["Be", 0.39, 0.0573, 0.8605], ["O", 0.5471, 0.6778, 0.7062], ["O", 0.4968, 0.1599, 0.7017], ["Be", 0.798, 0.2533, 0.8267], ["Be", 0.2545, 0.2902, 0.7366], ["O", 0.8371, 0.9825, 0.7866], ["O", 0.1446, 0.3527, 0.6564], ["O", 0.0489, 0.8671, 0.7546], ["O", 0.671, 0.7961, 0.6554], ["In", 0.5868, 0.6843, 0.8672], ["In", 0.9082, 0.3203, 0.9237], ["Be", 0.8671, 0.0214, 0.9466], ["O", 0.991, 0.4853, 0.9596], ["O", 0.7161, 0.7064, 0.8263], ["In", 0.3206, 0.5032, 0.9435], ["O", 0.4949, 0.0189, 0.6573], ["In", 0.6548, 0.5117, 0.9333], ["Be", 0.8523, 0.3773, 0.6723], ["O", 0.4571, 0.6208, 0.8246], ["O", 0.2716, 0.5336, 0.9031], ["O", 0.9646, 0.5203, 0.6581], ["O", 0.8532, 0.3983, 0.7081], ["Be", 0.0117, 0.1317, 0.8945], ["Be", 0.8164, 0.2713, 0.729], ["Be", 0.7618, 0.4199, 0.8431], ["O", 0.5556, 0.839, 0.7883], ["Be", 0.9867, 0.6777, 0.668], ["O", 0.8911, 0.5552, 0.7518], ["O", 0.6224, 0.4332, 0.7275], ["O", 0.6674, 0.3137, 0.6601], ["Be", 0.2601, 0.9943, 0.9496], ["O", 0.933, 0.7139, 0.7975], ["O", 0.7094, 0.8873, 0.9574], ["O", 0.0802, 0.5625, 0.8155]]}, "structure_after_r2scan": {"lattice_angstrom": [[9.567, 5.524, 0.0], [-9.567, 5.524, 0.0], [0.0, 0.0, 45.467]], "sites_fractional": [["Ga", 0.9991, 0.5037, 0.6184], ["Ga", 0.1613, 0.828, 0.6156], ["Ga", 0.996, 0.9961, 0.6149], ["Ga", 0.1655, 0.3385, 0.6159], ["Ga", 0.3379, 0.6652, 0.6204], ["Ga", 0.3263, 0.1639, 0.6175], ["Ga", 0.5011, 0.5008, 0.618], ["Ga", 0.6676, 0.8336, 0.6162], ["Ga", 0.4986, 0.9999, 0.6164], ["Ga", 0.6668, 0.3327, 0.6173], ["Ga", 0.832, 0.6654, 0.6161], ["Ga", 0.8352, 0.1753, 0.6184], ["N", 0.1711, 0.6635, 0.6039], ["N", 0.3301, 0.9989, 0.6032], ["N", 0.1631, 0.1681, 0.6032], ["N", 0.3358, 0.5008, 0.6034], ["N", 0.4987, 0.8329, 0.6039], ["N", 0.4979, 0.3311, 0.6046], ["N", 0.6649, 0.664, 0.602], ["N", 0.8306, 0.0059, 0.603], ["N", 0.6665, 0.167, 0.6033], ["N", 0.8301, 0.4978, 0.6026], ["N", 0.9984, 0.831, 0.6009], ["N", 0.9991, 0.3383, 0.6025], ["Ga", 0.1676, 0.6653, 0.5607], ["Ga", 0.3327, 0.9998, 0.5602], ["Ga", 0.1663, 0.167, 0.5601], ["Ga", 0.3341, 0.5009, 0.5604], ["Ga", 0.4991, 0.8325, 0.5606], ["Ga", 0.5001, 0.3335, 0.5607], ["Ga", 0.6665, 0.6659, 0.5598], ["Ga", 0.8325, 0.0014, 0.5602], ["Ga", 0.6674, 0.1669, 0.5602], ["Ga", 0.8332, 0.4998, 0.5601], ["Ga", 0.9997, 0.8327, 0.5591], ["Ga", 0.9994, 0.3341, 0.5601], ["N", 0.0, 0.5, 0.5459], ["N", 0.1667, 0.8333, 0.5459], ["N", 0.0, 0.0, 0.5459], ["N", 0.1667, 0.3333, 0.5459], ["N", 0.3333, 0.6667, 0.5459], ["N", 0.3333, 0.1667, 0.5459], ["N", 0.5, 0.5, 0.5459], ["N", 0.6667, 0.8333, 0.5459], ["N", 0.5, 0.0, 0.5459], ["N", 0.6667, 0.3333, 0.5459], ["N", 0.8333, 0.6667, 0.5459], ["N", 0.8333, 0.1667, 0.5459], ["Ga", 0.0, 0.5, 0.5029], ["Ga", 0.1667, 0.8333, 0.5029], ["Ga", 0.0, 0.0, 0.5029], ["Ga", 0.1667, 0.3333, 0.5029], ["Ga", 0.3333, 0.6667, 0.5029], ["Ga", 0.3333, 0.1667, 0.5029], ["Ga", 0.5, 0.5, 0.5029], ["Ga", 0.6667, 0.8333, 0.5029], ["Ga", 0.5, 0.0, 0.5029], ["Ga", 0.6667, 0.3333, 0.5029], ["Ga", 0.8333, 0.6667, 0.5029], ["Ga", 0.8333, 0.1667, 0.5029], ["N", 0.1667, 0.6667, 0.4888], ["N", 0.3333, 1.0, 0.4888], ["N", 0.1667, 0.1667, 0.4888], ["N", 0.3333, 0.5, 0.4888], ["N", 0.5, 0.8333, 0.4888], ["N", 0.5, 0.3333, 0.4888], ["N", 0.6667, 0.6667, 0.4888], ["N", 0.8333, 1.0, 0.4888], ["N", 0.6667, 0.1667, 0.4888], ["N", 0.8333, 0.5, 0.4888], ["N", 0.0, 0.8333, 0.4888], ["N", 1.0, 0.3333, 0.4888], ["Ga", 0.1667, 0.6667, 0.4457], ["Ga", 0.3333, 1.0, 0.4457], ["Ga", 0.1667, 0.1667, 0.4457], ["Ga", 0.3333, 0.5, 0.4457], ["Ga", 0.5, 0.8333, 0.4457], ["Ga", 0.5, 0.3333, 0.4457], ["Ga", 0.6667, 0.6667, 0.4457], ["Ga", 0.8333, 1.0, 0.4457], ["Ga", 0.6667, 0.1667, 0.4457], ["Ga", 0.8333, 0.5, 0.4457], ["Ga", 0.0, 0.8333, 0.4457], ["Ga", 1.0, 0.3333, 0.4457], ["N", 0.0, 0.5, 0.4317], ["N", 0.1667, 0.8333, 0.4317], ["N", 0.0, 0.0, 0.4317], ["N", 0.1667, 0.3333, 0.4317], ["N", 0.3333, 0.6667, 0.4317], ["N", 0.3333, 0.1667, 0.4317], ["N", 0.5, 0.5, 0.4317], ["N", 0.6667, 0.8333, 0.4317], ["N", 0.5, 0.0, 0.4317], ["N", 0.6667, 0.3333, 0.4317], ["N", 0.8333, 0.6667, 0.4317], ["N", 0.8333, 0.1667, 0.4317], ["Ga", 0.0, 0.5, 0.3886], ["Ga", 0.1667, 0.8333, 0.3886], ["Ga", 0.0, 0.0, 0.3886], ["Ga", 0.1667, 0.3333, 0.3886], ["Ga", 0.3333, 0.6667, 0.3886], ["Ga", 0.3333, 0.1667, 0.3886], ["Ga", 0.5, 0.5, 0.3886], ["Ga", 0.6667, 0.8333, 0.3886], ["Ga", 0.5, 0.0, 0.3886], ["Ga", 0.6667, 0.3333, 0.3886], ["Ga", 0.8333, 0.6667, 0.3886], ["Ga", 0.8333, 0.1667, 0.3886], ["N", 0.1667, 0.6667, 0.3745], ["N", 0.3333, 1.0, 0.3745], ["N", 0.1667, 0.1667, 0.3745], ["N", 0.3333, 0.5, 0.3745], ["N", 0.5, 0.8333, 0.3745], ["N", 0.5, 0.3333, 0.3745], ["N", 0.6667, 0.6667, 0.3745], ["N", 0.8333, 1.0, 0.3745], ["N", 0.6667, 0.1667, 0.3745], ["N", 0.8333, 0.5, 0.3745], ["N", 0.0, 0.8333, 0.3745], ["N", 1.0, 0.3333, 0.3745], ["H", 0.3333, 1.0, 0.3521], ["H", 0.1667, 0.1667, 0.3521], ["H", 0.3333, 0.5, 0.3521], ["H", 0.5, 0.8333, 0.3521], ["H", 0.6667, 0.6667, 0.3521], ["H", 0.6667, 0.1667, 0.3521], ["H", 0.8333, 0.5, 0.3521], ["H", 0.0, 0.8333, 0.3521], ["H", 1.0, 0.3333, 0.3521], ["Ga", 0.9999, 0.496, 0.0003], ["Ga", 0.1696, 0.8339, 0.0025], ["Ga", 0.0011, 0.9985, 0.0002], ["Ga", 0.1659, 0.3279, 0.0016], ["Ga", 0.3323, 0.6706, 0.0018], ["Ga", 0.3305, 0.1651, 0.0023], ["Ga", 0.5023, 0.5036, 0.0006], ["Ga", 0.672, 0.8394, 0.9975], ["Ga", 0.5031, 0.0014, 0.9986], ["Ga", 0.6663, 0.3339, 0.0001], ["Ga", 0.8361, 0.6639, 0.9991], ["Ga", 0.839, 0.1682, 0.9974], ["N", 0.1637, 0.6644, 0.0152], ["N", 0.3391, 0.0018, 0.015], ["N", 0.1643, 0.1632, 0.016], ["N", 0.3332, 0.5013, 0.0138], ["N", 0.5041, 0.8356, 0.0131], ["N", 0.4986, 0.3346, 0.0141], ["N", 0.6716, 0.6716, 0.0127], ["N", 0.8361, 0.0019, 0.0138], ["N", 0.6709, 0.1675, 0.0126], ["N", 0.8337, 0.4979, 0.0146], ["N", 0.0003, 0.8321, 0.0137], ["N", 0.0015, 0.3319, 0.0141], ["Ga", 0.1656, 0.6657, 0.0577], ["Ga", 0.335, 0.0005, 0.0575], ["Ga", 0.1658, 0.1659, 0.058], ["Ga", 0.3332, 0.5, 0.0571], ["Ga", 0.5016, 0.8345, 0.0566], ["Ga", 0.5001, 0.3337, 0.0571], ["Ga", 0.6681, 0.6684, 0.0563], ["Ga", 0.8336, 0.0006, 0.0565], ["Ga", 0.6677, 0.1667, 0.0562], ["Ga", 0.8335, 0.4999, 0.0571], ["Ga", 0.9994, 0.8332, 0.057], ["Ga", 0.9994, 0.3327, 0.0569], ["N", 0.0, 0.5, 0.0712], ["N", 0.1667, 0.8333, 0.0712], ["N", 0.0, 0.0, 0.0712], ["N", 0.1667, 0.3333, 0.0712], ["N", 0.3333, 0.6667, 0.0712], ["N", 0.3333, 0.1667, 0.0712], ["N", 0.5, 0.5, 0.0712], ["N", 0.6667, 0.8333, 0.0712], ["N", 0.5, 0.0, 0.0712], ["N", 0.6667, 0.3333, 0.0712], ["N", 0.8333, 0.6667, 0.0712], ["N", 0.8333, 0.1667, 0.0712], ["Ga", 0.0, 0.5, 0.1142], ["Ga", 0.1667, 0.8333, 0.1142], ["Ga", 0.0, 0.0, 0.1142], ["Ga", 0.1667, 0.3333, 0.1142], ["Ga", 0.3333, 0.6667, 0.1142], ["Ga", 0.3333, 0.1667, 0.1142], ["Ga", 0.5, 0.5, 0.1142], ["Ga", 0.6667, 0.8333, 0.1142], ["Ga", 0.5, 0.0, 0.1142], ["Ga", 0.6667, 0.3333, 0.1142], ["Ga", 0.8333, 0.6667, 0.1142], ["Ga", 0.8333, 0.1667, 0.1142], ["N", 0.1667, 0.6667, 0.1283], ["N", 0.3333, 1.0, 0.1283], ["N", 0.1667, 0.1667, 0.1283], ["N", 0.3333, 0.5, 0.1283], ["N", 0.5, 0.8333, 0.1283], ["N", 0.5, 0.3333, 0.1283], ["N", 0.6667, 0.6667, 0.1283], ["N", 0.8333, 1.0, 0.1283], ["N", 0.6667, 0.1667, 0.1283], ["N", 0.8333, 0.5, 0.1283], ["N", 0.0, 0.8333, 0.1283], ["N", 1.0, 0.3333, 0.1283], ["Ga", 0.1667, 0.6667, 0.1714], ["Ga", 0.3333, 1.0, 0.1714], ["Ga", 0.1667, 0.1667, 0.1714], ["Ga", 0.3333, 0.5, 0.1714], ["Ga", 0.5, 0.8333, 0.1714], ["Ga", 0.5, 0.3333, 0.1714], ["Ga", 0.6667, 0.6667, 0.1714], ["Ga", 0.8333, 1.0, 0.1714], ["Ga", 0.6667, 0.1667, 0.1714], ["Ga", 0.8333, 0.5, 0.1714], ["Ga", 0.0, 0.8333, 0.1714], ["Ga", 1.0, 0.3333, 0.1714], ["N", 0.0, 0.5, 0.1854], ["N", 0.1667, 0.8333, 0.1854], ["N", 0.0, 0.0, 0.1854], ["N", 0.1667, 0.3333, 0.1854], ["N", 0.3333, 0.6667, 0.1854], ["N", 0.3333, 0.1667, 0.1854], ["N", 0.5, 0.5, 0.1854], ["N", 0.6667, 0.8333, 0.1854], ["N", 0.5, 0.0, 0.1854], ["N", 0.6667, 0.3333, 0.1854], ["N", 0.8333, 0.6667, 0.1854], ["N", 0.8333, 0.1667, 0.1854], ["Ga", 0.0, 0.5, 0.2285], ["Ga", 0.1667, 0.8333, 0.2285], ["Ga", 0.0, 0.0, 0.2285], ["Ga", 0.1667, 0.3333, 0.2285], ["Ga", 0.3333, 0.6667, 0.2285], ["Ga", 0.3333, 0.1667, 0.2285], ["Ga", 0.5, 0.5, 0.2285], ["Ga", 0.6667, 0.8333, 0.2285], ["Ga", 0.5, 0.0, 0.2285], ["Ga", 0.6667, 0.3333, 0.2285], ["Ga", 0.8333, 0.6667, 0.2285], ["Ga", 0.8333, 0.1667, 0.2285], ["N", 0.1667, 0.6667, 0.2426], ["N", 0.3333, 1.0, 0.2426], ["N", 0.1667, 0.1667, 0.2426], ["N", 0.3333, 0.5, 0.2426], ["N", 0.5, 0.8333, 0.2426], ["N", 0.5, 0.3333, 0.2426], ["N", 0.6667, 0.6667, 0.2426], ["N", 0.8333, 1.0, 0.2426], ["N", 0.6667, 0.1667, 0.2426], ["N", 0.8333, 0.5, 0.2426], ["N", 0.0, 0.8333, 0.2426], ["N", 1.0, 0.3333, 0.2426], ["H", 0.3333, 1.0, 0.265], ["H", 0.1667, 0.1667, 0.265], ["H", 0.3333, 0.5, 0.265], ["H", 0.5, 0.8333, 0.265], ["H", 0.6667, 0.6667, 0.265], ["H", 0.6667, 0.1667, 0.265], ["H", 0.8333, 0.5, 0.265], ["H", 0.0, 0.8333, 0.265], ["H", 1.0, 0.3333, 0.265], ["O", 0.3569, 0.2642, 0.7574], ["O", 0.4082, 0.8544, 0.8309], ["Be", 0.717, 0.792, 0.7205], ["O", 0.5874, 0.3683, 0.8491], ["O", 0.4161, 0.4552, 0.8688], ["Be", 0.0071, 0.9658, 0.9207], ["Be", 0.6951, 0.9002, 0.7714], ["Be", 0.2077, 0.875, 0.8994], ["In", 0.599, 0.9345, 0.9264], ["O", 0.6843, 0.1539, 0.8053], ["Be", 0.0364, 0.2684, 0.8542], ["Be", 0.2928, 0.6811, 0.8941], ["Be", 0.0744, 0.6957, 0.8079], ["Be", 0.6355, 0.5528, 0.7477], ["Be", 0.5343, 0.1223, 0.8018], ["O", 0.8765, 0.1806, 0.7321], ["O", 0.3117, 0.0268, 0.9169], ["Be", 0.6691, 0.1767, 0.8776], ["O", 0.247, 0.9055, 0.8653], ["O", 0.8488, 0.8492, 0.6992], ["Be", 0.0802, 0.8732, 0.7897], ["O", 0.9877, 0.7072, 0.7046], ["Be", 0.524, 0.7738, 0.7274], ["O", 0.2298, 0.7538, 0.9133], ["In", 0.3033, 0.9669, 0.6785], ["O", 0.6388, 0.8814, 0.8468], ["Be", 0.5791, 0.1584, 0.6727], ["Be", 0.7147, 0.2975, 0.7864], ["O", 0.6519, 0.3402, 0.96], ["O", 0.1962, 0.8434, 0.9626], ["Be", 0.4761, 0.3428, 0.8746], ["O", 0.5561, 0.5282, 0.7772], ["O", 0.2273, 0.6541, 0.8624], ["O", 0.8573, 0.5829, 0.8496], ["Be", 0.1687, 0.543, 0.8391], ["O", 0.0435, 0.4063, 0.7705], ["Be", 0.7654, 0.431, 0.7344], ["Be", 0.8309, 0.6573, 0.8235], ["Be", 0.3631, 0.4534, 0.834], ["In", 0.213, 0.1281, 0.8323], ["O", 0.3146, 0.673, 0.9612], ["Be", 0.5393, 0.6856, 0.6707], ["O", 0.1374, 0.6003, 0.728], ["Be", 0.468, 0.8758, 0.7679], ["In", 0.3009, 0.477, 0.6872], ["O", 0.4971, 0.5027, 0.6599], ["Be", 0.2147, 0.1559, 0.6856], ["Be", 0.5015, 0.7897, 0.8193], ["Be", 0.5203, 0.913, 0.8615], ["O", 0.0839, 0.153, 0.7481], ["Be", 0.8696, 0.7341, 0.7131], ["O", 0.3727, 0.3325, 0.8156], ["Be", 0.1439, 0.4806, 0.7443], ["O", 0.7061, 0.6553, 0.8988], ["Be", 0.9008, 0.6965, 0.7623], ["O", 0.8377, 0.4008, 0.8058], ["O", 0.9543, 0.9559, 0.653], ["O", 0.1469, 0.1373, 0.9137], ["O", 0.511, 0.3336, 0.9085], ["O", 0.2575, 0.8809, 0.7206], ["O", 0.0051, 0.2708, 0.8895], ["O", 0.6941, 0.1582, 0.9114], ["Be", 0.8204, 0.8117, 0.6636], ["O", 0.3112, 0.1537, 0.6582], ["O", 0.3383, 0.1752, 0.8702], ["O", 0.888, 0.0025, 0.9118], ["O", 0.4031, 0.7793, 0.7412], ["O", 0.7136, 0.2787, 0.7511], ["O", 0.1925, 0.8424, 0.8033], ["O", 0.4993, 0.0041, 0.9572], ["Be", 0.4471, 0.3651, 0.7823], ["Be", 0.2722, 0.7971, 0.8501], ["O", 0.8654, 0.164, 0.957], ["Be", 0.068, 0.0234, 0.7641], ["In", 0.9394, 0.1963, 0.7767], ["O", 0.033, 0.1055, 0.8569], ["O", 0.93, 0.2245, 0.8262], ["Be", 0.3491, 0.9378, 0.8076], ["O", 0.8402, 0.634, 0.959], ["Be", 0.1147, 0.8768, 0.7213], ["O", 0.8474, 0.6831, 0.6563], ["O", 0.0931, 0.0179, 0.798], ["O", 0.1927, 0.4116, 0.8463], ["O", 0.0481, 0.8596, 0.9068], ["In", 0.8401, 0.0009, 0.8317], ["O", 0.4841, 0.8012, 0.8912], ["Be", 0.2623, 0.75, 0.729], ["O", 0.7747, 0.2966, 0.8591], ["In", 0.5263, 0.1785, 0.9315], ["O", 0.1813, 0.3086, 0.9612], ["O", 0.7717, 0.6975, 0.7417], ["O", 0.1429, 0.803, 0.6555], ["O", 0.315, 0.2926, 0.7025], ["O", 0.6729, 0.8806, 0.7386], ["Be", 0.1617, 0.1618, 0.9496], ["O", 0.0312, 0.1497, 0.6906], ["O", 0.5586, 0.2837, 0.7912], ["O", 0.4021, 0.0929, 0.8245], ["O", 0.503, 0.526, 0.9599], ["Be", 0.9876, 0.5788, 0.7227], ["O", 0.383, 0.6598, 0.6606], ["O", 0.134, 0.0011, 0.6993], ["O", 0.286, 0.1302, 0.9627], ["O", 0.8654, 0.236, 0.6591], ["Be", 0.2405, 0.7475, 0.9461], ["O", 0.4454, 0.0014, 0.7772], ["Be", 0.2767, 0.4515, 0.877], ["O", 0.8595, 0.4945, 0.9148], ["O", 0.5257, 0.0536, 0.8702], ["O", 0.2323, 0.4238, 0.731], ["Be", 0.5818, 0.6221, 0.8047], ["In", 0.4825, 0.1796, 0.7463], ["O", 0.0079, 0.0172, 0.959], ["Be", 0.2702, 0.1272, 0.9008], ["Be", 0.9053, 0.548, 0.9466], ["Be", 0.9912, 0.9878, 0.6858], ["Be", 0.4966, 0.2865, 0.8229], ["In", 0.9025, 0.6726, 0.8901], ["Be", 0.9939, 0.1588, 0.7222], ["Be", 0.0033, 0.2414, 0.6689], ["In", 0.5218, 0.3602, 0.6857], ["Be", 0.9848, 0.4654, 0.7935], ["Be", 0.3881, 0.0537, 0.8597], ["O", 0.5501, 0.6805, 0.706], ["O", 0.4992, 0.1587, 0.7014], ["Be", 0.8048, 0.264, 0.8265], ["Be", 0.2585, 0.2919, 0.7362], ["O", 0.8379, 0.9853, 0.7866], ["O", 0.1464, 0.3539, 0.6562], ["O", 0.0437, 0.8728, 0.7538], ["O", 0.6732, 0.7977, 0.6552], ["In", 0.5902, 0.6782, 0.866], ["In", 0.9045, 0.3184, 0.9233], ["Be", 0.866, 0.0215, 0.9466], ["O", 0.9897, 0.4849, 0.9595], ["O", 0.7149, 0.6946, 0.8251], ["In", 0.3183, 0.5002, 0.9438], ["O", 0.4965, 0.0189, 0.6569], ["In", 0.6498, 0.5079, 0.9336], ["Be", 0.8541, 0.3795, 0.672], ["O", 0.4573, 0.6182, 0.8241], ["O", 0.2723, 0.5307, 0.9034], ["O", 0.9657, 0.5223, 0.6577], ["O", 0.8557, 0.4013, 0.7075], ["Be", 0.0108, 0.1318, 0.8944], ["Be", 0.8166, 0.273, 0.7281], ["Be", 0.7477, 0.4175, 0.8498], ["O", 0.5575, 0.8373, 0.7882], ["Be", 0.9884, 0.6796, 0.668], ["O", 0.8935, 0.559, 0.7511], ["O", 0.626, 0.4363, 0.7265], ["O", 0.6676, 0.3131, 0.6597], ["Be", 0.2591, 0.9897, 0.9491], ["O", 0.942, 0.7147, 0.7982], ["O", 0.7083, 0.8881, 0.9574], ["O", 0.0976, 0.5752, 0.8138]]}, "definitions": "The barrier for holes is the channel's valence edge less the insulator's, and that for electrons is the insulator's conduction edge less the channel's. By our own rule, the glass's valence edge passes over one filled level for every 20 anions, which in oxides usually puts it 0.2 to 0.7 eV under the highest, and with nitrogen can put it further. Its conduction edge passes over up to as many empty levels that are spread over fewer than ten atoms.", "run_times": ["r²SCAN and HSE06 on the channel's crystal (4 atoms): 11 s on 16 vCPUs (Intel Xeon).", "melt, quench and vibrations of the glass with PET-MAD, 6 runs (147 atoms): 3,215 to 3,919 s each on 4 vCPUs (AMD EPYC).", "r²SCAN relaxation of the glass in the DFT code, 6 runs (147 atoms): 202 to 343 s each on 16 vCPUs (Intel Xeon).", "levels of the glass in the DFT code, once with HSE06 and twice with dielectric-dependent PBE0, 6 runs (147 atoms): 255 to 648 s each on 16 vCPUs (Intel Xeon).", "melt and quench of the insulator on the channel with PET-MAD, 10 runs (324 atoms): 905 to 3,066 s each on 16 vCPUs (AMD EPYC, Intel Xeon).", "r²SCAN relaxation of the stack in the DFT code, 10 runs (414 atoms): 380 to 830 s each on 16 vCPUs (Intel Xeon)."]}